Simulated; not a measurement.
{"formula": "Cu2FeScO4", "space_group": "P-3m1", "property": "magnetic ordering temperature, exchange couplings and magnons", "method": {"name": "r²SCAN+U (U = 2.5 eV on Fe) fit to collinear orders' energies, with a classical Monte Carlo", "program": "The DFT code and UppASD 6.0.2", "known_error": "On oxides and fluorides with a U it was mostly too low, and came within a quarter of the measured ordering temperature for 7 of 9 in our first test but only 1 of 11 in a second, where it gave 0.1 to 2 times the measured one, and it was far too high for a ferromagnetic iodide."}, "notes": ["These values belong to the calculated collinear order, which may well not be the real one, and another order would have others.", "The couplings are from the energies of collinear orders, with the relaxed crystal held. 14 runs were made, in cells of up to 32 atoms. The k-meshes have 24 to 64 points. The order's distortion, which is averaged out of the structure, is left out of these runs too. It lowers the calculated order, so the model can understate that order's stability and its ordering temperature.", "The model leaves out anisotropy, which can hold a collinear order against a small gain.", "The Curie–Weiss temperature is much rougher than an ordering temperature, and can have the wrong sign where couplings compete.", "A coupling's neighbours are the number of such pairs that an atom of its first site has, on average.", "With the same couplings, quantum spins S would have mean-field and Curie–Weiss temperatures (S + 1)/S times as large as these classical ones.", "With a U the couplings and magnons may still be too strong. Classical spins order too low, which can hide that in the temperature.", "The remaining notes are on the crystal's structure and ground state.", "r²SCAN binds monovalent Cu in oxides too weakly against divalent Cu and the metal, by about 0.1 eV for each Cu atom in our test against measurement. So it makes Cu₂O unstable against CuO and Cu, though the real one is stable.", "In our tests on oxides, the gap in r²SCAN with a U missed measured ones by 0.5 eV on average, and was about as often too wide as too narrow.", "r²SCAN+U can choose the wrong magnetic order, or give one to a crystal that really has none."], "caution": "Some of these results are doubtful; see the notes after them.", "values": {"neel_temperature_K": null, "mean_field_temperature_K": null, "curie_weiss_temperature_K": -84, "model_keeps_the_order": false, "magnon_bandwidth_meV": null, "mean_spins_with_what_they_induce_μB": {"Fe": 5.0}, "chief_couplings": [{"pair": "Fe–Fe", "distance_Å": 3.14, "neighbours": 6, "spins": "67% opposed", "J_meV": -2.24}, {"pair": "Fe–Fe", "distance_Å": 5.43, "neighbours": 6, "spins": "33% opposed", "J_meV": -0.38}, {"pair": "Fe–Fe", "distance_Å": 6.27, "neighbours": 6, "spins": "67% opposed", "J_meV": -1.02}]}, "structure": {"cell": {"a": 3.137, "c": 11.36}, "sites": [["Cu", "2d", "1/3", "2/3", 0.2467], ["Fe", "1a", 0, 0, 0], ["Sc", "1b", 0, 0, 0.5], ["O", "2d", "1/3", "2/3", 0.0865], ["O", "2d", "1/3", "2/3", 0.4075]], "relaxed_in": "r²SCAN+U (U = 2.5 eV on Fe)", "starting_structure": "a calculated one from the Open Quantum Materials Database"}, "ground_state": {"method": "r²SCAN+U", "program": "dft", "energy_above_hull_meV_per_atom": 26, "magnetic_order": "antiferromagnetic"}, "notes_on_the_results": {"notes": ["They are fitted to E = −Σ J e·e over pairs of unit vectors, so a positive J favours parallel spins. There are 4 couplings, out to 11.4 Å, which take in those of longer bonds. Of the couplings, 1 is too small to tell from none, and taken as none. The fit misses the energies by 0.03 meV per spin, where those energies span 14 meV per spin.", "All of one atom's couplings add up to: Fe +5.77 meV. In such a sum each counts as positive where it favours this order. In the model, parallel spins lie 14 meV per spin above this order, with the structure held.", "Cooled in UppASD, the model ends in a spiral or canted state, 0.88 meV per spin below this order. That gain is 23.3% of the cooled state's energy. In that state the Fe–Fe pairs at 3.14 Å that are parallel in this order have a mean cosine of −0.50, and the Fe–Fe pairs at 3.14 Å that are opposed in this order have a mean cosine of −0.50.", "In a classical Monte Carlo (UppASD) the cooled state orders at 12 K, against 29 K in mean field. Since that state isn't the collinear order that was calculated, neither of its temperatures is given as a value. In one direction its order has next to no stiffness, since its layers or chains are hardly coupled or since couplings cancel, and a lone layer or chain of such spins never quite orders. So the Monte Carlo's figure is only an estimate: the temperature at which the order spreads across the finite sample that was simulated, or across one of its layers. Whether and where the real crystal orders would depend on its anisotropy and on quantum fluctuations, which are left out.", "The remaining notes are on the crystal's structure and ground state.", "In its magnetic order, a distortion shifts atoms by up to 0.01 Å, which is averaged out in the structure that is given."]}, "run_times": {"this_property": ["r²SCAN+U single point, 8 runs (32 atoms, spin-polarised): from 7 s (25 k-points) to 20 s (24 k-points) on 16 vCPUs (AMD EPYC), summing to 1.8 min.", "r²SCAN+U single point, 6 runs (16 atoms, spin-polarised): from 15 s (64 k-points) to 29 s (60 k-points) on 4 vCPUs (Intel Xeon), summing to 2.4 min.", "UppASD, classical Heisenberg Monte Carlo temperature scan with the model's ground state (4 spins and 36 couplings per cell, supercells of some thousands of spins): 1.9 min on 16 vCPUs (AMD EPYC).", "Together these used 68 vCPU-minutes."]}}